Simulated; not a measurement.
{"formula": "SrB2Se6", "space_group": "Cmc2_1", "property": "band gap's change with temperature", "method": {"name": "the non-adiabatic theory of Allen, Heine and Cardona, with r²SCAN's electrons and harmonic phonons from displaced atoms in a supercell", "program": "VASP 6.6.1, with our DFT code for the Born charges and the electronic permittivity; UPET 0.3.1 for the learned potentials; phonopy 4.13.0 to test the phonons; and our own scripts for the force constants, the longest polar waves and Fröhlich's estimate", "known_error": "In our tests on tetrahedral group IV, III–V and II–VI semiconductors, 12 slopes near 300 K were typically 12% off measurement, mostly too gentle, and 15 zero-point shifts 40% off (most against the values in Miglio et al., arXiv:2011.12765), mostly too large in size, but other crystals may err far more: in LiH the method missed nearly all of the gap's measured fall from 0 to 300 K."}, "notes": ["Each shift, and each change of the cell, is from the static crystal, whose atoms are at rest. A band edge's shift is positive upward in energy. The edges' wave vectors are the ground state's, and a real or warm crystal may order its valleys otherwise. Excitons, spin–orbit coupling and the phonons' anharmonicity are left out.", "The phonons were calculated in one supercell, of 72 atoms and with one wave vector for its electrons, and interpolated to a mesh of 14×14×8, with a correction for longer polar waves.", "A broadening of the levels by 20 meV leaves the polar phonons' part of the slope unsure by about 20%, and usually too steep.", "The interpolation has the atoms' dipoles but not their quadrupoles, which overstates the piezoelectric coupling to sound, and can steepen the gap's fall by a few hundredths of a meV/K.", "The vibrations are calculated without rVV10, in the cell that was relaxed with it.", "Fröhlich's binding, αħω, is what the field of the polar phonons alone would give a carrier at its band edge, and is only for comparison. Its mass is the square of the mean of √m over directions and over the edge's bands, a polar phonon's energy from the edge.", "A band edge's k is in the reciprocal vectors of the cell that is given.", "The remaining notes are on the crystal's structure and ground state.", "The gap in r²SCAN+rVV10 is typically 20 to 30% too narrow, by our tests."], "caution": "Some of these results are doubtful; see the notes after them.", "structure": {"cell": {"a": 12.31, "b": 6.878, "c": 10.429}, "sites": [["Sr", "4a", 0, 0.2133, 0], ["B", "8b", 0.1074, 0.2818, 0.4418], ["Se", "4a", 0, 0.1561, 0.3109], ["Se", "4a", 0, 0.3477, 0.5905], ["Se", "8b", 0.1776, 0.4858, 0.8547], ["Se", "8b", 0.2071, 0.0924, 0.531]], "relaxed_in": "r²SCAN+rVV10", "starting_structure": "a guess, made by putting other elements into another crystal's structure, and relaxing or resizing it with learned potentials"}, "values": {"slope_at_300_K_meV_per_K": null, "zero_point_shift_meV": null, "shift_at_300_K_meV": null, "change_from_0_to_300_K_meV": null, "band_gap_at_300_K_in_r²SCAN+rVV10_eV": null, "by_vibrations_at_a_fixed_lattice": {"slope_at_300_K_meV_per_K": -0.96, "zero_point_shift_meV": -155, "shift_at_300_K_meV": -368}, "valence_edge_at_a_fixed_lattice": {"at": "a point near k = (0.11, 0.4, 0)", "slope_at_300_K_meV_per_K": 0.41, "zero_point_shift_meV": 67, "shift_at_300_K_meV": 164}, "conduction_edge_at_a_fixed_lattice": {"at": "Γ", "slope_at_300_K_meV_per_K": -0.54, "zero_point_shift_meV": -88, "shift_at_300_K_meV": -204}, "frohlich_coupling": {"hole": 2.8, "electron": 1.9}, "frohlich_binding_meV": {"hole": 47, "electron": 32}, "frohlich_mass_m_e": {"hole": 2.2, "electron": 0.97}, "mean_electronic_permittivity": 5.7, "mean_static_permittivity": 8.8, "mean_polar_phonon_meV": 16, "mean_phonon_meV": 30, "rms_displacement_along_one_axis_pm": {"B": {"0 K": 6.1, "300 K": 12.7}, "Se": {"0 K": 4.7, "300 K": 13.5}, "Sr": {"0 K": 5.3, "300 K": 16.0}}}, "ground_state": {"method": "r²SCAN+rVV10", "program": "our DFT code", "energy_above_hull_meV_per_atom": 17, "band_gap_eV": 2.0, "magnetic_order": "none"}, "notes_on_the_results": {"notes": ["The thermal expansion is left out, since in the learned potential PET-OMAD, which relaxes the structure in place of DFT, some modes change so steeply with strain that the approximation fails by 300 K, as it does near a soft mode or in a very anharmonic crystal.", "Taken at face value it gives a mean linear coefficient of 4.6 × 10⁻⁶/K.", "Without the expansion there are no totals, and the values at a fixed lattice aren't those of a real crystal.", "Halving that mesh moves the shifts at 0 and 300 K by 13 and 7 meV, and the slope by 0.08 meV/K.", "Another valley lies close to the valence edge, and may shift differently.", "In VASP's runs for the vibrations, the gap between the wave vectors of the ground state's edges is 2.05 eV before any shift.", "The remaining notes are on the crystal's structure and ground state.", "Learned potentials relaxed some other structures of this formula and put them higher, and DFT didn't calculate them, so one may still be lower."]}, "run_times": {"this_property": ["Our DFT code, r²SCAN single point (18 atoms, 48 k-points): 30 s on 4 vCPUs (Intel Xeon).", "Our DFT code, r²SCAN DFPT permittivity and Born charges with their ground state (18 atoms, 48 k-points, further k-points of its own for the field's response): 32 s on 16 vCPUs (AMD EPYC).", "The learned potential PET-OMAD, relaxation, and quasi-harmonic phonons in supercells (18-atom unit cell): 5.1 min on 4 vCPUs (AMD EPYC).", "Our DFT code, r²SCAN+rVV10 single point with band energies, 3 runs (18 atoms, 24 k-points): from 25 s (bands at 1 k-point) to 40 s (bands at 13 k-points) on 4 vCPUs (Intel Xeon), summing to 98 s."]}}